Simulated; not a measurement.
{"formula": "Ba3SnRuO7", "space_group": "I4mm", "property": "magnetic moments under pressure", "method": {"name": "r²SCAN, from cells of slightly less and more volume with the shape and atoms relaxed, at 0 K", "program": "dft", "known_error": "In our tests of r²SCAN on three strongly magnetic metals, the net moment's fall with pressure was within 12% of the measured one in two of them, but three times too small in YFe₂, and in 29 crystals whose d ln m/d ln V was 1 or more, another meta-GGA found no magnetic order in half, and typically differed by a factor of two in the rest."}, "notes": ["The values leave out spin–orbit coupling.", "The remaining notes are on the crystal's structure and ground state.", "Without a U, r²SCAN can turn an insulating oxide or halide with moments into a metal.", "The magnetic orders were compared without spin–orbit coupling, which is strong on Ru, and can change which is lowest.", "r²SCAN can give a metal moments that are too large, or that the real one lacks, and can choose the wrong order."], "caution": "Some of these results are doubtful; see the notes after them.", "values": {"log_moment_slope_with_log_volume": null, "hydrostatic_bulk_modulus_GPa": 127}, "structure": {"cell": {"a": 4.071, "c": 21.59}, "sites": [["Ba", "2a", 0, 0, 0], ["Ba", "2a", 0, 0, 0.1806], ["Ba", "2a", 0, 0, 0.3697], ["Sn", "2a", 0, 0, 0.779], ["Ru", "2a", 0, 0, 0.5865], ["O", "2a", 0, 0, 0.494], ["O", "2a", 0, 0, 0.682], ["O", "2a", 0, 0, 0.8754], ["O", "4b", 0, 0.5, 0.0872], ["O", "4b", 0, 0.5, 0.2782]], "relaxed_in": "r²SCAN", "starting_structure": "a calculated one, made by putting other elements into a structure from the Materials Project or the Crystallography Open Database and relaxing it with the learned potential PET-OMat"}, "ground_state": {"method": "r²SCAN", "program": "dft", "energy_above_hull_meV_per_atom": 24, "magnetic_order": "ferromagnetic", "kind_of_order_is_decided_in_this_method": false}, "notes_on_the_results": {"notes": ["With 2% less and more volume (steps of 0.02 in ln V), and the shape and atoms relaxed, in the same magnetic order, the pressure changes by +2.73 and −2.36 GPa, which is a bulk modulus of 127 GPa. Each 1% of volume changes a by 0.32% and c by 0.35%.", "The integral of the spin density's size, which is 0.18 μB per atom, changes by −1.12% when squeezed and by +3.01% when stretched. Those make no single slope, as where the spin state changes. The squeezed side alone gives a d ln m/d ln V of 0.56 and the stretched side 1.50, and neither counts as a result.", "The remaining notes are on the crystal's structure and ground state.", "The magnetic order is undecided, since the lowest states are too close to rank with confidence."]}, "run_times": {"this_property": ["r²SCAN relaxation in a fixed cell, 7 runs (12 atoms, 576 k-points, spin-polarised): from 36 s (5 steps) to 57 s (6 steps) on 16 vCPUs (AMD EPYC), summing to 5.2 min."]}}